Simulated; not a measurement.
{"formula": "Ca2Pd4GaAs3", "space_group": "P-4m2", "property": "orbital make-up of the electronic states", "method": {"name": "r²SCAN, with Löwdin's projections of the states", "program": "our DFT code", "known_error": "In our tests on 61 crystals, our DFT code and VASP agreed within 0.05 eV on a centre and 1 point on a share nine times in ten, but another choice of orbitals often changes a share by 10 to 60% of itself, and typically moves a centre by 0.1 eV, or by 0.3 for an early metal's d and 0.7 for a metal's p."}, "notes": ["Our DFT code projects the states on free atoms' orbitals, made orthogonal by Löwdin's method, and our own script averages over energy, so counts and shares are approximate.", "A shell's centre is the mean energy of the middle 80% of its filled states, over all its element's atoms, and its marks are the means around their 10% and 90% points. Its count includes its share of the bonds, so a formally empty shell has one too.", "Energies are from the Fermi level, and states are counted down to −12 eV, or −17 for Ga 4s, Ga 4p, As 4s and As 4p. A shell may have gaps between its marks, so its centre is a mean and needn't be a level. Weight in a distant band can pull a mark far out, and the centre too.", "Densities of states are of both spins, and are converged to about 5%, except beside narrow peaks and in dips. Those at the Fermi level are averaged over about 0.1 eV, so beside a steep edge they take in its tail.", "The rest of the states lies in shells that aren't named, such as most elements' outer s, or in no orbital, as between the atoms. Most metals' empty p shells aren't projected on, so their neighbours' counts and shares take in part of that weight.", "The empty d shell of Ca is projected on for the shares, and not for the counts.", "The d shell of Ca is wide enough to take in part of the neighbours' states, so its weight at the Fermi level can be too high."], "values": {"filled_shells": {"Pd 4d": {"electrons_per_atom": 9.3, "centre_eV": -3.51, "lower_mark_eV": -5.3, "upper_mark_eV": -1.6}, "Ga 4s": {"electrons_per_atom": 1.3, "centre_eV": -6.44, "lower_mark_eV": -8.6, "upper_mark_eV": -1.2}, "Ga 4p": {"electrons_per_atom": 2.2, "centre_eV": null, "lower_mark_eV": null, "upper_mark_eV": -0.4}, "As 4s": {"electrons_per_atom": 1.7, "centre_eV": -11.55, "lower_mark_eV": -12.4, "upper_mark_eV": -5.1}, "As 4p": {"electrons_per_atom": 3.8, "centre_eV": -3.76, "lower_mark_eV": -5.9, "upper_mark_eV": -0.6}}, "states_at_the_fermi_level_per_eV_per_atom": 0.51, "mean_states_per_eV_per_atom_in_ranges_from_the_fermi_level": {"−1.5 to 0 eV": 0.52, "−0.3 to 0 eV": 0.54, "0 to 0.3 eV": 0.47, "0 to 1.5 eV": 0.35}, "shares_at_the_fermi_level_percent": {"As 4p": 34, "Pd 4d": 32, "Ca 3d": 13, "Ga 4p": 8, "As 4s": 3, "Ga 4s": 2, "the rest": 7}, "states_at_the_fermi_level_per_eV_per_atom_of_its_element": {"Ca 3d": 0.34, "Pd 4d": 0.41, "Ga 4s": 0.12, "Ga 4p": 0.41, "As 4s": 0.053, "As 4p": 0.58}}, "structure": {"cell": {"a": 4.219, "c": 10.568}, "sites": [["Ca", "2g", 0, 0.5, 0.2433], ["Pd", "1a", 0, 0, 0], ["Pd", "1b", 0.5, 0.5, 0], ["Pd", "2g", 0, 0.5, 0.6335], ["Ga", "1c", 0.5, 0.5, 0.5], ["As", "1d", 0, 0, 0.5], ["As", "2g", 0, 0.5, 0.8651]], "relaxed_in": "r²SCAN", "starting_structure": "a calculated one from the Alexandria database"}, "ground_state": {"method": "r²SCAN", "program": "our DFT code", "energy_above_hull_meV_per_atom": 69, "magnetic_order": "none"}, "notes_on_the_results": {"notes": ["Part of Ga 4p lies far down, among the s bands, which pull its lower mark down to −9.0 eV, and can pull its centre too, which comes out at −3.28 eV, so neither is given as a value.", "Within 1.5 eV of the Fermi level the density of states, per eV and atom and averaged over about 0.1 eV, is highest (0.64) at −0.55 eV. Within 1.5 eV of the Fermi level it is lowest (0.28) at +0.85 eV."]}, "run_times": {"this_property": ["Our DFT code, r²SCAN single point with density of states, 2 runs (10 atoms, 324 k-points, 1,792-point k-mesh for the density of states): 25 to 32 s each on 16 vCPUs (AMD EPYC).", "Of these, the runs added for the analysis of the shells (methods run: r²SCAN) used 6.7 vCPU-minutes.", "Of these, the runs added for the analysis of the Fermi level (methods run: r²SCAN) used 8.5 vCPU-minutes.", "A calculation may also rest on runs that weren't added for it."]}}